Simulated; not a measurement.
{"formula": "CaMg2Bi2", "space_group": "P-3m1", "property": "the gap in a hybrid made for molecules, with unscreened exchange at long range", "method": {"name": "a long-range corrected hybrid, starting from the crystal as relaxed in r²SCAN+rVV10", "program": "dft", "settings": {"hybrid": "CAM-B3LYP"}, "run_in": "CAM-B3LYP", "as_run": ["The DFT code calculated the crystal as relaxed in r²SCAN+rVV10, with no atom moved, in CAM-B3LYP, which has 19% exact exchange at short range and 65% at long range, with parameters fitted to molecules."], "in_general": "CAM-B3LYP (Yanai et al., 2004) and LC-ωPBE (Vydrov and Scuseria, 2006) lack a crystal's screening. Spin–orbit coupling and zero-point motion are left out. Allowing for those, in our tests CAM-B3LYP's gaps were 1 to 3 eV too wide in semiconductors and main-group oxides, and LC-ωPBE's 4 to 5, reaching 5 and 7 with partly filled d shells. CAM-B3LYP was within about 1 eV in alkali halides and alkaline-earth fluorides. The DFT code gives the levels and the moments. Our own scripts find the band edges, taking levels between the k-mesh's points from a like hybrid of shorter range.", "caveats": ["Spin–orbit coupling, which is left out, may narrow this gap. In our tests on 266 insulators with bismuth, pooled over methods from PBE and r²SCAN to hybrids and G₀W₀, it took 0.45 eV off the gap in the median, and up to 1.7."]}, "notes": ["The DFT code calculated the crystal as relaxed in r²SCAN+rVV10, with no atom moved, in CAM-B3LYP, which has 19% exact exchange at short range and 65% at long range, with parameters fitted to molecules."], "structure": {"cell": {"a": 4.735, "c": 7.652}, "sites": [["Ca", "1a", 0, 0, 0], ["Mg", "2d", "1/3", "2/3", 0.3715], ["Bi", "2d", "1/3", "2/3", 0.7591]], "relaxed_in": "r²SCAN+rVV10", "starting_structure": "a measured one from the Crystallography Open Database"}, "values": {"band_gap_by_CAM-B3LYP_in_eV": 3.34}, "notes_on_the_results": {"notes": ["Band gap (CAM-B3LYP): 3.34 eV, direct, at Γ. Spin–orbit coupling, which is left out, may narrow this gap. In our tests on 266 insulators with bismuth, pooled over methods from PBE and r²SCAN to hybrids and G₀W₀, it took 0.45 eV off the gap in the median, and up to 1.7. r²SCAN+rVV10's own gap is 1.05 eV, from Γ to M, and its least direct gap is 1.15 eV."]}, "run_times": {"this_calculation": ["CAM-B3LYP single point (5 atoms, 144 k-points): 20 s on 16 vCPUs (Intel Xeon)."]}}